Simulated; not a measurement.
{"formula": "Sc5In2Te2", "space_group": "Cmce", "property": "relaxed structure and formation energy", "method": {"name": "r²SCAN", "program": "dft", "known_error": "On compounds other than oxides and halides in our tests, it missed measured formation enthalpies by 0.06 eV per atom and volumes by 1.6% on average. Its competing phases and elements may have used any of our builds. Put on one zero, their energies agreed within 0.13 meV per atom in nine of ten, but about one magnetic run in fifty ended in another state."}, "notes": ["A learned potential took the relaxation's first steps, and DFT finished it. No distortion of lower symmetry was looked for, except any that an order of spins or orbitals brings, so the crystal may be unstable against one.", "The values with spin–orbit coupling rest on a further run, with no atom moved and the spins started along c. All the others leave it out.", "The hull is built from a list of measured and predicted phases of these elements, in the same method. Most of those were relaxed by a learned potential and then loosely by DFT, which in a few left the potential's cell as it was.", "In our tests the cohesive energies of 22 transition metals missed by 0.4 eV per atom on average, and a compound carries its elements' errors in proportion.", "The states at the Fermi level are averaged over about 0.1 eV.", "A label such as Sc1 counts that element's sites, in the structure's order.", "Our list of phases has no other structure of this formula, so none was compared.", "r²SCAN can give a metal moments that are too large, or that the real one lacks, and can choose the wrong order."], "values": {"formation_energy_eV_per_atom": -0.871, "energy_above_hull_meV_per_atom": 8, "cohesive_energy_eV_per_atom": 4.15, "band_gap_eV": 0.0, "states_at_fermi_level_per_eV_per_atom": 0.43, "unenhanced_sommerfeld_coefficient_mJ_per_K2_per_mol_of_atoms": 1.02, "density_g_per_cm3": 5.44, "volume_Å3_per_atom": 24.07, "magnetic_order": "ferromagnetic", "kind_of_order_is_decided_in_this_method": true, "net_moment_μB_per_formula_unit": 3.0, "formation_energy_with_spin_orbit_eV_per_atom": -0.87, "band_gap_with_spin_orbit_eV": 0.0, "states_at_fermi_level_with_spin_orbit_per_eV_per_atom": 0.44, "dimensions_of_bonding": 3, "is_polar": false, "nearest_neighbours_Å": {"In–In": 2.88, "Sc–In": 2.94, "Sc–Te": 2.98}, "neighbours": {"Sc1": "2 Te at 2.98 Å, 4 In (2 at 3.00 and 2 at 3.01 Å) and 8 Sc (4 at 3.47 and 4 at 3.48 Å)", "Sc2": "3 In (1 at 2.94, 1 at 3.03 and 1 at 3.04 Å), 3 Te (1 at 2.99, 1 at 3.04 and 1 at 3.05 Å) and 4 Sc at 3.47 to 3.63 Å", "In": "1 In at 2.88 Å and 8 Sc at 2.94 to 3.04 Å", "Te": "7 Sc at 2.98 to 3.05 Å"}, "lowest_mixture_of_other_formulas": [{"formula": "Sc2In", "space_group": "P6_3/mmc", "share_of_atoms": 0.417, "formation_energy_eV_per_atom": -0.477, "structure_is_from": "the Materials Project"}, {"formula": "Sc7Te8", "space_group": "P-1", "share_of_atoms": 0.417, "formation_energy_eV_per_atom": -1.411, "structure_is_from": "our own calculations"}, {"formula": "ScIn", "space_group": "P4/mmm", "share_of_atoms": 0.167, "formation_energy_eV_per_atom": -0.556, "structure_is_from": "the Materials Project"}], "energy_above_that_mixture_meV_per_atom": 8}, "structure": {"cell": {"a": 14.63, "b": 7.7, "c": 7.691}, "sites": [["Sc", "4a", 0, 0, 0], ["Sc", "16g", 0.134, 0.1658, 0.3327], ["In", "8f", 0, 0.1329, 0.6313], ["Te", "8d", 0.2039, 0, 0]], "relaxed_in": "r²SCAN", "before_relaxation": {"source": "a guess, made by putting other elements into another crystal's structure, and relaxing or resizing it with learned potentials", "space_group": "Cmce", "cell": {"a": 14.714, "b": 7.665, "c": 7.664}, "sites": [["Sc", "4a", 0, 0, 0], ["Sc", "16g", 0.134, 0.1662, 0.3357], ["In", "8f", 0, 0.134, 0.6338], ["Te", "8d", 0.2027, 0, 0]]}}, "notes_on_the_results": {"notes": ["Through its 2 Te, Sc1 shares corners with 12 Sc (Sc–Te–Sc 70 to 143°). Through its 3 Te, Sc2 shares edges with 2 Sc, and corners with 14 Sc (Sc–Te–Sc 70 to 144°). That count leaves out In.", "The formation energy is relative to hcp Sc (ferromagnetic in r²SCAN, unlike the real metal; the moments lower that metal by about 40 meV per Sc atom), tetragonal In and trigonal Te.", "The relaxed crystal is itself among the listed phases, one built by analogy with a form of Y₅In₂Te₂."]}, "run_times": {"relaxation_and_ground_state": ["The learned potential PET-MAD, first guess at the structure, which DFT may not use (18 atoms): 9 s on 4 vCPUs (Intel Xeon).", "r²SCAN single point, 2 runs (18 atoms): 24 s (90 k-points, light settings) and 28 s (3×3×3 k-mesh, spin-polarised) on 4 vCPUs (AMD EPYC).", "r²SCAN single point, 8 runs (spin-polarised): from 22 s (18 atoms, 90 k-points, light settings) to 76 s (36 atoms, 100 k-points) on 16 vCPUs (AMD EPYC), summing to 4.9 min.", "r²SCAN relaxation, 2 runs (spin-polarised, 5 steps): 38 s (18 atoms, 90 k-points) and 88 s (36 atoms, 100 k-points) on 16 vCPUs (AMD EPYC).", "r²SCAN single point, 8 runs (spin-polarised, light settings): from 51 s to 3.8 min (both of those: 18 atoms, 90 k-points) on 16 vCPUs (AMD EPYC), summing to 17 min.", "r²SCAN single point with band energies, 2 runs (18 atoms, 200 k-points, spin-polarised): 37 s (bands at 27 k-points) and 77 s (bands at 122 k-points) on 16 vCPUs (AMD EPYC).", "r²SCAN single point with density of states (18 atoms, 48 k-points, 384-point k-mesh for the density of states, spin-polarised): 34 s on 16 vCPUs (AMD EPYC).", "r²SCAN+SOC single point with density of states (18 atoms, 48 k-points, 384-point k-mesh for the density of states): 11 min on 16 vCPUs (AMD EPYC).", "Together these used 9.9 vCPU-hours."]}}